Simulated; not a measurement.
{"formula": "NH4V(HPO3)2", "space_group": "Cmc2_1", "property": "Bader charges", "method": {"name": "r²SCAN+U+rVV10 (U = 1 eV on V), with Bader's analysis of the density", "program": "our DFT code", "known_error": "In our tests on over 100 crystals, our DFT code's and VASP's mean charges of an element differed by 0.01 e in the median, and by about 0.3 e at most, in perchlorates, where our DFT code's match a calculation with all the electrons."}, "notes": ["Sites are numbered by element in the order of the structure's list, and are given only where an element's atoms differ by 0.05 e or more.", "A Bader charge is not an oxidation state: in a salt it's usually smaller, and in an alloy it also counts how the atoms share the space.", "Our own script averages the atoms' charges, and gives any maximum of the density on a bond between two like atoms of a non-metal or metalloid to those atoms.", "The remaining notes are on the crystal's structure and ground state.", "In our tests on oxides, the gap in r²SCAN with a U missed measured ones by 0.5 eV on average, and was about as often too wide as too narrow.", "r²SCAN+U+rVV10 can choose the wrong magnetic order, or give one to a crystal that really has none.", "With a U, an order of the d orbitals can distort a crystal far more than it really does."], "values": {"mean_charges_e": {"N": -1.15, "H": 0.14, "V": 2.07, "P": 3.67, "O": -1.52}, "charges_of_unlike_sites_e": {"H1": 0.52, "H2": -0.58, "H3": 0.47, "H4": -0.57, "H5": 0.5}, "mean_basin_volumes_Å3": {"N": 14.2, "H": 4.6, "V": 7.9, "P": 3.6, "O": 15.4}}, "structure": {"cell": {"a": 5.306, "b": 9.335, "c": 12.364}, "sites": [["N", "4a", 0, 0.1719, 0], ["H", "4a", 0, 0.0973, 0.0619], ["H", "4a", 0, 0.1712, 0.5501], ["H", "4a", 0, 0.2706, 0.0347], ["H", "4a", 0, 0.5, 0.2339], ["H", "8b", 0.1602, 0.1617, 0.9538], ["V", "4a", 0, 0.1702, 0.2916], ["P", "4a", 0, 0.1625, 0.663], ["P", "4a", 0, 0.4963, 0.8465], ["O", "4a", 0, 0.0024, 0.6875], ["O", "4a", 0, 0.3495, 0.3904], ["O", "8b", 0.2373, 0.4173, 0.8846], ["O", "8b", 0.2381, 0.2387, 0.7002]], "relaxed_in": "r²SCAN+U+rVV10 (U = 1 eV on V)", "starting_structure": "a calculated one from the Materials Cloud three-dimensional crystals database, as copied in the data set Massive Atomic Diversity"}, "ground_state": {"method": "r²SCAN+U+rVV10", "program": "our DFT code", "energy_above_hull_meV_per_atom": 0, "magnetic_order": "antiferromagnetic"}, "notes_on_the_results": {"notes": ["The basins leave out 2% of the cell, where the density is under 0.001 electrons per bohr³.", "The remaining notes are on the crystal's structure and ground state.", "The crystal's relaxation began in space group P6_3mc with 32 atoms in the primitive cell, and didn't keep that symmetry."]}, "run_times": {"this_property": ["Our DFT code, r²SCAN+U+rVV10 single point with Bader charges (64 atoms, 72 k-points, spin-polarised): 3.1 min on 16 vCPUs (AMD EPYC)."]}}